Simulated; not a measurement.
{"formula": "DyFe2SiC", "space_group": "Cmcm", "property": "Bader charges", "method": {"name": "r²SCAN, with Bader's analysis of the density", "program": "our DFT code", "known_error": "In our tests on ten compounds of lanthanides with 4f in the core, our DFT code's charge on the lanthanide was 0.03 to 0.08 e higher than VASP's, and no other element's differed by more."}, "notes": ["A Bader charge is not an oxidation state: in a salt it's usually smaller, and in an alloy it also counts how the atoms share the space.", "Our own script averages the atoms' charges, and gives any maximum of the density on a bond between two like atoms of a non-metal or metalloid to those atoms.", "Electrons between the atoms, as in an electride, count as an atom's unless the density has a maximum there.", "The remaining notes are on the crystal's structure and ground state.", "Dy is calculated as trivalent, with its 4f electrons held in the core, so their moment and levels are left out. Its PAW file is pslibrary's, regenerated with an added f projector that was set by agreement with VASP.", "r²SCAN can give a metal moments that are too large, or that the real one lacks, and can choose the wrong order."], "values": {"mean_charges_e": {"Dy": 1.72, "Fe": 0.15, "Si": -0.56, "C": -1.46}, "mean_basin_volumes_Å3": {"Dy": 14.4, "Fe": 12.2, "Si": 16.1, "C": 12.7}}, "structure": {"cell": {"a": 3.596, "b": 10.654, "c": 7.045}, "sites": [["Dy", "4c", 0, 0.4579, 0.25], ["Fe", "8f", 0, 0.1665, 0.0549], ["Si", "4c", 0, 0.7333, 0.25], ["C", "4a", 0, 0, 0]], "relaxed_in": "r²SCAN", "starting_structure": "a calculated one from the Materials Project"}, "ground_state": {"method": "r²SCAN", "program": "our DFT code", "energy_above_hull_meV_per_atom": 0, "magnetic_order_without_4f_moments": "antiferromagnetic"}, "run_times": {"this_property": ["Our DFT code, r²SCAN single point with Bader charges (20 atoms, 336 k-points, spin-polarised): 70 s on 16 vCPUs (AMD EPYC)."]}}